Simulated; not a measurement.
{"formula": "MgZn2N2", "space_group": "P-3m1", "property": "point defect", "of": {"defect": "Li on Mg's site"}, "method": {"name": "DD-RSH-CAM supercell at one k-point, with the atoms held where r²SCAN left them after a search in PBEsol, and corrected for its size", "program": "VASP 6.6.1, with our DFT code for the band gap and the permittivities, and pydefect 0.10.1 for the correction", "known_error": "Four deep acceptors' levels were 0.4 to 1.2 eV deeper than measured."}, "notes": ["Charges from +1 to −1 were calculated, in a supercell of 90 atoms whose images lie 9.9 Å apart. There, at one mean-value k-point, away from Γ, VASP relaxed seven defect structures with PBEsol, and then, with r²SCAN, the best at each charge that the defect held. A relaxation stops, often at its first step in the second functional, once it is predicted to gain under 4 meV more in the first or 8 meV in the second, and that gain is counted. One that runs out of steps may have up to 50 meV left. The size correction (after Kumagai and Oba) uses a static permittivity of 18 to 59 by axis.", "Only the nearest neighbours are listed, so longer bonds may be left out.", "A shallow level's depth isn't the hybrid's own, since the model takes its mass and permittivity from the study in r²SCAN."], "caution": "Some of these results are doubtful; see the notes after them.", "structure": {"cell": {"a": 3.309, "c": 5.73}, "sites": [["Mg", "1a", 0, 0, 0], ["Zn", "2d", "1/3", "2/3", 0.3476], ["N", "2d", "1/3", "2/3", 0.7665]], "relaxed_in": "r²SCAN", "starting_structure": "a calculated one from the Alexandria database"}, "values": {"host_band_gap_eV": 1.62, "stable_charges": [0, -1], "transition_levels": [{"charges": "0/-1", "above_valence_band_eV": 0.01, "below_conduction_band_eV": 1.61, "kind": "shallow acceptor"}]}, "ground_state": {"method": "r²SCAN", "program": "our DFT code", "energy_above_hull_meV_per_atom": 30, "magnetic_order": "none"}, "notes_on_the_results": {"notes": ["VASP then ran DD-RSH-CAM on two of the defect's structures and on the perfect cell, with the atoms held. Those are the states that were stable in r²SCAN or might become so, and the hybrid hasn't tested any other charge. The valence-band top is the perfect cell's highest level, moved by r²SCAN's step from its k-point to the true top, and the gap of 1.6 eV is DD-RSH-CAM's by our DFT code. DD-RSH-CAM's share of exact exchange falls from 100% at short range to 14% at long range, which is the inverse of the crystal's electronic permittivity, and is half way between at 0.3 Å.", "As the Fermi level rises through the gap, the defect's charge goes from 0 to −1. (0/−1) is shallow: no deeper state of its hole was found, and a hydrogen-like model with a calculated band mass of 0.76 free-electron masses binds it by roughly 0.015 eV. No positive state was found to be stable in the gap.", "Counting from the valence-band top, the study from r²SCAN's energies, in HSE06's gap of 1.5 eV, has (0/−1) shallow, about 0.015 eV from the valence-band top by a hydrogen-like model.", "At a charge of −1, it has 6 N at 2.41 to 2.43 Å and 6 Zn at 2.61 Å, where Mg had 6 N at 2.33 Å and 6 Zn at 2.76 Å.", "In DD-RSH-CAM some of the charge is in a band at a charge of 0, so that state is left out.", "These further numbers aren't settled. A state at a charge of 0 isn't counted, since some of the charge is in a band. If it is counted, then by DD-RSH-CAM's own states, at 0 and −1, (0/−1) lies 0.21 eV above the valence-band top. The energy of so spread a hole depends on the cell. At its one k-point, the perfect crystal's highest filled level lies 0.15 eV below the valence-band top, and the hole gains up to 0.25 eV by exchange with itself.", "The remaining notes are on the crystal's structure and ground state.", "At its size, the gap in r²SCAN is typically 20 to 40% too narrow, by our tests, and can be under half the real one."]}, "run_times": {"this_property": ["Our DFT code, r²SCAN DFPT permittivity and Born charges with their ground state (5 atoms, 847 k-points, further k-points of its own for the field's response): 12 s on 16 vCPUs (AMD EPYC).", "Our DFT code, RPA@r²SCAN dielectric matrix at one q-point with its ground state (5 atoms, 9 k-points, 488 empty bands, 150 eV screening cutoff): 7 s on 4 vCPUs (Intel Xeon).", "Our DFT code, DD-RSH-CAM single point (5 atoms, 320 k-points): 13 s on 16 vCPUs (Intel Xeon).", "Our DFT code, r²SCAN single point (5 atoms, 196 k-points): 4 s on 4 vCPUs (AMD EPYC).", "Our DFT code, HSE06 single point (5 atoms, 320 k-points): 12 s on 16 vCPUs (AMD EPYC).", "Our DFT code, r²SCAN single point with band energies (5 atoms, 375 k-points, bands at 4 k-points): 5 s on 4 vCPUs (AMD EPYC).", "Our DFT code, r²SCAN DFPT Γ-point phonons, permittivity and Born charges with their ground state (5 atoms, 847 k-points, further k-points of its own for the field's response): 34 s on 4 vCPUs (Intel Xeon 6975P-C).", "pydefect, finite-size charge corrections, 8 runs: 2 to 3 s each on 4 vCPUs, summing to 19 s.", "Its runs, timed or not, include those on the perfect crystal, and the semilocal search for the defect's structures."]}}